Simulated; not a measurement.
{"formula": "La3MnGaSe7", "space_group": "P6_3", "property": "band gap", "method": {"name": "HSE06, without phonons or spin–orbit coupling", "program": "dft", "known_error": "In our tests on eight chalcogenides of divalent manganese, HSE06 missed the measured gap by 0.3 eV on average, and was about 1 eV too narrow in the one oxide."}, "notes": ["HSE06's band edges were sought on its k-mesh, at points where the ground state's bands lie at or near their edges, and where its own levels pointed to a narrower gap. So a place that symmetry doesn't fix is usually taken from those bands, and is only rough.", "Excitations within a partly filled d shell can absorb light far below this gap.", "Coordinates of k are in the reciprocal axes of the conventional cell.", "The remaining notes are on the crystal's structure and ground state.", "r²SCAN+rVV10 can choose the wrong magnetic order, or give one to a crystal that really has none."], "values": {"band_gap_eV": 2.63, "gap_type": "indirect", "valence_top_at": "Γ", "conduction_bottom_at": "L", "least_direct_gap_eV": 2.84, "least_direct_gap_at": "near k = (0.25, 0.08, 0.43)"}, "structure": {"cell": {"a": 10.582, "c": 6.333}, "sites": [["La", "6c", 0.1472, 0.3749, 0], ["Mn", "2a", 0, 0, 0.2834], ["Ga", "2b", "1/3", "2/3", 0.4138], ["Se", "2b", "1/3", "2/3", 0.7867], ["Se", "6c", 0.0923, 0.5734, 0.2699], ["Se", "6c", 0.0955, 0.2395, 0.5421]], "relaxed_in": "r²SCAN+rVV10", "starting_structure": "a measured one from the Crystallography Open Database"}, "ground_state": {"method": "r²SCAN+rVV10", "program": "dft", "energy_above_hull_meV_per_atom": 0, "band_gap_eV": 1.95, "magnetic_order": "antiferromagnetic"}, "run_times": {"this_property": ["HSE06 single point with band energies (24 atoms, 16 k-points, bands at 2 k-points, spin-polarised): 3.3 min on 32 vCPUs (AMD EPYC)."]}}